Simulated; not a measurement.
{"formula": "ZrTi2", "space_group": "Cmcm", "property": "electric field gradients and quadrupole couplings", "method": {"name": "r²SCAN", "program": "dft", "known_error": "In our tests on 74 crystals, 83 quadrupole couplings of various elements lay typically 10% from the measured ones, and within 25% four times in five, though small ones can be far off."}, "notes": ["The gradients are for atoms at rest. Vzz is the tensor's principal value of largest size. A coupling is the size of eQVzz/h, for the isotope's tabulated quadrupole moment Q (Stone, IAEA, INDC(NDS)-0833, 2021). A site's number counts its element's sites in the structure's order."], "caution": "Some of these results are doubtful; see the notes after them.", "structure": {"cell": {"a": 3.069, "b": 15.861, "c": 4.768}, "sites": [["Zr", "4c", 0, 0.062, 0.25], ["Ti", "4c", 0, 0.3811, 0.25], ["Ti", "4c", 0, 0.7283, 0.25]], "relaxed_in": "r²SCAN", "starting_structure": "a calculated one from the Open Quantum Materials Database"}, "values": {"sites": {"Zr": {"Vzz_1e21_V_per_m2": 6.21, "asymmetry": 0.5, "isotope": "91Zr", "quadrupole_coupling_size_MHz": 26.4, "highest_NQR_line_MHz": 7.6}, "Ti1": {"Vzz_1e21_V_per_m2": 2.63, "asymmetry": 0.29, "Vzz_axis": "along c", "isotope": "49Ti", "quadrupole_coupling_size_MHz": 15.7, "highest_NQR_line_MHz": 3.34}, "Ti2": {"Vzz_1e21_V_per_m2": 1.28, "asymmetry": 0.71, "Vzz_axis": "along c", "isotope": "49Ti", "quadrupole_coupling_size_MHz": 7.64, "highest_NQR_line_MHz": 1.55}}}, "ground_state": {"method": "r²SCAN", "program": "dft", "energy_above_hull_meV_per_atom": 50, "magnetic_order": "none"}, "notes_on_the_results": {"notes": ["At Zr, a coarser mesh of k-points may change the gradient by up to a quarter, or by 0.04 × 10²¹ V/m² where it is small.", "The remaining notes are on the crystal's structure and ground state.", "Another structure of this formula, one from the Materials Project in space group P6/mmm, lies 17 meV per atom below the crystal."]}, "run_times": {"this_property": ["r²SCAN single point with electric field gradients (6 atoms, 3,520 k-points): 15 s on 16 vCPUs (AMD EPYC).", "r²SCAN single point with electric field gradients (6 atoms, 1,620 k-points): 28 s on 4 vCPUs (AMD EPYC).", "Together these used 5.9 vCPU-minutes."]}}